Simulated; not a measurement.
{"formula": "Cu3OF5", "space_group": "P2_1", "property": "orbital make-up of the electronic states", "method": {"name": "r²SCAN, with Löwdin's projections of the states", "program": "our DFT code", "known_error": "In our tests on 61 crystals, our DFT code and VASP agreed within 0.05 eV on a centre and 1 point on a share nine times in ten, but another choice of orbitals often changes a share by 10 to 60% of itself, and typically moves a centre by 0.1 eV, or by 0.3 for an early metal's d and 0.7 for a metal's p."}, "notes": ["Our DFT code projects the states on free atoms' orbitals, made orthogonal by Löwdin's method, and our own script averages over energy, so counts and shares are approximate.", "A shell's centre is the mean energy of the middle 80% of its filled states, over all its element's atoms, and its marks are the means around their 10% and 90% points. Its count includes its share of the bonds, so a formally empty shell has one too.", "What a shell has below the lowest energy that is counted, as in the 2s bands of N, O and F, is left out, so its count can be short.", "Energies are from the Fermi level, and states are counted down to −12 eV. A shell may have gaps between its marks, so its centre is a mean and needn't be a level. Weight in a distant band can pull a mark far out, and the centre too.", "Densities of states are of both spins, and are converged to about 5%, except beside narrow peaks and in dips. Those at the Fermi level are averaged over about 0.1 eV, so beside a steep edge they take in its tail.", "The rest of the states lies in shells that aren't named, such as most elements' outer s, or in no orbital, as between the atoms. Most metals' empty p shells aren't projected on, so their neighbours' counts and shares take in part of that weight.", "The remaining notes are on the crystal's structure and ground state.", "Without a U, r²SCAN can turn an insulating oxide or halide with moments into a metal.", "r²SCAN can give a metal moments that are too large, or that the real one lacks, and can choose the wrong order."], "caution": "The crystal's structure or ground state is in some doubt; see the notes after the results.", "structure": {"cell": {"a": 5.408, "b": 4.54, "c": 7.877, "beta": 87.54}, "sites": [["Cu", "2a", 0.0677, 0.0079, 0.1706], ["Cu", "2a", 0.2493, 0.5, 0.5156], ["Cu", "2a", 0.416, 0.0393, 0.8288], ["O", "2a", 0.2212, 0.3274, 0.7372], ["F", "2a", 0.0444, 0.218, 0.4045], ["F", "2a", 0.1238, 0.8227, 0.9331], ["F", "2a", 0.277, 0.715, 0.2779], ["F", "2a", 0.372, 0.23, 0.0871], ["F", "2a", 0.4621, 0.8136, 0.5868]], "relaxed_in": "r²SCAN", "starting_structure": "a calculated one from the Materials Project"}, "values": {"filled_shells": {"Cu 3d": {"electrons_per_atom": 9.0, "centre_eV": -2.72, "lower_mark_eV": -5.6, "upper_mark_eV": -0.8}, "O 2p": {"electrons_per_atom": 5.0, "centre_eV": -2.69, "lower_mark_eV": -5.8, "upper_mark_eV": -0.3}, "F 2p": {"electrons_per_atom": 5.7, "centre_eV": -4.66, "lower_mark_eV": -6.7, "upper_mark_eV": -2.1}}, "states_at_the_fermi_level_per_eV_per_atom": 0.13, "mean_states_per_eV_per_atom_in_ranges_from_the_fermi_level": {"−1.5 to 0 eV": 0.63, "−0.3 to 0 eV": 0.79, "0 to 0.3 eV": 0.21, "0 to 1.5 eV": 0.29}, "shares_at_the_fermi_level_percent": {"Cu 3d": 63, "F 2p": 19, "O 2p": 16, "the rest": 3}, "states_at_the_fermi_level_per_eV_per_atom_of_its_element": {"Cu 3d": 0.25, "O 2p": 0.19, "F 2p": 0.044}}, "ground_state": {"method": "r²SCAN", "program": "our DFT code", "energy_above_hull_meV_per_atom": 77, "magnetic_order": "ferrimagnetic", "kind_of_order_is_decided_in_this_method": false}, "notes_on_the_results": {"notes": ["Within 1.5 eV of the Fermi level the density of states, per eV and atom and averaged over about 0.1 eV, is highest (1.08) at −0.20 eV. It stays above half of that from −0.58 to −0.08 eV. Within 1.5 eV of the Fermi level it is lowest (0.11) at +0.50 eV.", "The remaining notes are on the crystal's structure and ground state.", "Another structure of this formula, one from the Materials Project in space group P-1, lies 6 meV per atom below the crystal.", "The magnetic order is undecided, since the lowest states are too close to rank with confidence.", "The gap depends on the order: in r²SCAN and on the same k-points, another state, with opposed spins and no net moment, has a gap of 0.21 eV."]}, "run_times": {"this_property": ["Our DFT code, r²SCAN single point with density of states (18 atoms, 280 k-points, 1,620-point k-mesh for the density of states, spin-polarised): 2.4 min on 16 vCPUs (AMD EPYC)."]}}